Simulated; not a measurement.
{"formula": "CuNb2O6", "space_group": "P2_1/c", "property": "a calculation that gave no result", "of": {"calculation": "the electrons' response", "settings": {"functional": "hse06"}}, "method": {"name": "the electrons' response in HSE06, for the crystal as relaxed in r²SCAN", "program": "dft"}, "notes": ["The remaining notes are on the crystal's structure and ground state.", "r²SCAN can choose the wrong magnetic order, or give one to a crystal that really has none."], "caution": "The crystal's structure or ground state is in some doubt; see the notes after the results.", "structure": {"cell": {"a": 4.999, "b": 14.221, "c": 5.786, "beta": 92.35}, "sites": [["Cu", "4e", 0.2497, 0.0023, 0.1537], ["Nb", "4e", 0.2372, 0.6584, 0.2084], ["Nb", "4e", 0.2707, 0.1623, 0.6517], ["O", "4e", 0.0511, 0.5987, 0.9321], ["O", "4e", 0.073, 0.5773, 0.4068], ["O", "4e", 0.0978, 0.246, 0.3452], ["O", "4e", 0.4012, 0.7449, 0.9133], ["O", "4e", 0.4443, 0.0789, 0.8397], ["O", "4e", 0.4363, 0.0967, 0.3562]], "relaxed_in": "r²SCAN", "starting_structure": "a measured one from the Crystallography Open Database"}, "ground_state": {"method": "r²SCAN", "program": "dft", "energy_above_hull_meV_per_atom": 2, "magnetic_order": "antiferromagnetic"}, "notes_on_the_results": {"notes": ["It was stopped before it finished.", "The remaining notes are on the crystal's structure and ground state.", "Without a U, the gap in r²SCAN of a compound with moments on an open d shell can be several times too narrow."]}, "run_times": {"this_calculation": ["HSE06 single point (72 atoms, 12 k-points, spin-polarised): 3.4 min on 16 vCPUs (AMD EPYC).", "HSE06 DFPT permittivity and Born charges with their ground state, unfinished (72 atoms, 12 k-points, spin-polarised): 14 h on 32 vCPUs (AMD EPYC).", "Together these used 452 vCPU-hours."]}}